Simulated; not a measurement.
{"material": "amorphous Ba₀.₇Ta₀.₃O₁.₄₅ on Si₃Ge", "family": "amorphous insulators on silicon, germanium and other cubic channels", "design": {"channel": "Si3Ge", "host": "Ba", "guest": "Ta", "share": 0.3, "nitrogen": 0}, "what": "one cell of amorphous Ba₀.₇Ta₀.₃O₁.₄₅", "formula": "Ba28Ta12O58", "method": "Quenched from the melt with the learned potential PET-MAD, which also gave the vibrations, and relaxed with its cell in r²SCAN (our DFT code). The gap with vibrations is from one snapshot, so its difference from the gap at rest is noisy. A gap is at Γ. It passes over one filled level for every 20 anions, and up to as many empty ones that are spread over fewer than ten atoms. Our DFT code is version 0.2.0, and VASP is version 6.6.1, in our patched build r10. PET-MAD gives forces in two ways, as the gradient of its energy and by a quicker direct prediction, which needn't agree with it. This cell was quenched with the gradient, and the glasses in the method's own check against measurements with the direct forces. The optical permittivity is from r²SCAN in VASP.", "check_against_measurements": {"summary": "This method failed its check, against internal photoemission from one group on 12 channels and photoemission from seven groups on silicon. Between channels, a change in the insulator's conduction edge over the channel's valence edge was 0.68 eV off (root mean square), where 0.5 was allowed and predicting no change gives 0.70. A change of insulator was 0.69 eV off for electrons, against 0.64, and 0.87 for holes, against 0.92. Without silica, both were about twice as far off as predicting no change. Against internal photoemission, the conduction edges of insulators other than silica lay 0.5 eV too low on silicon, on average, and 0.5 eV too high on germanium. Barriers for holes were 0.7 eV too high on average, and Al₂O₃'s and HfO₂'s on silicon 0.9 to 2.3 eV too high. Nine of the alloy channels weren't compared, SiGe among them. The channel's gap, which the barrier for electrons subtracts, is unchecked, as are the density, the permittivity and the bonds.", "properties": {}}, "caveats": ["By our own rule, a cell is partly crystallised if its cations' strongest Bragg peak is over half a perfect crystal's. Glassy ones have 0.15 to 0.4 of it, and some lie between.", "The hybrid's gaps of these glasses can miss those of real films by about 2 eV either way. Silica's is 9.9 eV against a measured 8.9 (Afanas'ev and Stesmans, 2000)."], "quench_ps": 13.8, "partly_crystallised": false, "density_g_cm3": 5.864, "optical_permittivity_zz": 3.317, "gap_ev": {"r2scan": 3.164, "hse06": 4.082, "dielectric_dependent_pbe0": 5.235, "dielectric_dependent_pbe0_with_vibrations": 4.986}, "cations": {"Ba": {"anions_around": 6.214, "median_bond_angstrom": 2.748}, "Ta": {"anions_around": 4.833, "median_bond_angstrom": 1.888}}, "largest_force_left_ev_angstrom": 0.02, "structure_from_learned_potential": {"lattice_angstrom": [[12.643, 0.0, 0.0], [0.0, 12.643, 0.0], [0.0, 0.0, 12.643]], "sites_fractional": [["Ba", 0.8168, 0.7708, 0.9773], ["Ba", 0.6016, 0.9321, 0.8001], ["Ba", 0.6452, 0.9631, 0.5006], ["Ta", 0.8908, 0.0266, 0.9002], ["Ba", 0.1595, 0.6524, 0.4675], ["O", 0.2835, 0.0878, 0.2933], ["O", 0.461, 0.9257, 0.3074], ["Ba", 0.08, 0.8395, 0.1372], ["O", 0.8607, 0.789, 0.223], ["O", 0.2487, 0.8599, 0.3305], ["O", 0.7667, 0.62, 0.1105], ["O", 0.9926, 0.6315, 0.331], ["O", 0.3164, 0.4852, 0.1565], ["Ba", 0.1524, 0.1276, 0.7042], ["O", 0.8287, 0.9258, 0.815], ["O", 0.7934, 0.1364, 0.9184], ["O", 0.4693, 0.075, 0.1504], ["O", 0.6755, 0.4017, 0.993], ["Ta", 0.4133, 0.5452, 0.2509], ["O", 0.6787, 0.4449, 0.4267], ["Ta", 0.4372, 0.23, 0.7877], ["O", 0.0822, 0.4564, 0.4876], ["Ba", 0.3801, 0.5699, 0.715], ["O", 0.541, 0.6059, 0.3573], ["Ba", 0.671, 0.4605, 0.2053], ["O", 0.0908, 0.5057, 0.954], ["Ba", 0.1007, 0.9444, 0.4519], ["Ba", 0.1165, 0.4946, 0.1836], ["O", 0.497, 0.104, 0.8513], ["O", 0.9897, 0.649, 0.105], ["O", 0.3187, 0.6238, 0.3337], ["O", 0.0039, 0.1039, 0.566], ["O", 0.0343, 0.7823, 0.554], ["Ta", 0.8796, 0.1198, 0.4922], ["O", 0.8942, 0.473, 0.2079], ["Ba", 0.6147, 0.1722, 0.0116], ["Ba", 0.7732, 0.2552, 0.7502], ["Ta", 0.3253, 0.9531, 0.2489], ["O", 0.7626, 0.1456, 0.5772], ["O", 0.9218, 0.9544, 0.0248], ["Ba", 0.323, 0.9984, 0.9314], ["O", 0.4143, 0.8544, 0.808], ["O", 0.1278, 0.7615, 0.9442], ["O", 0.8512, 0.9868, 0.4367], ["Ba", 0.4596, 0.7139, 0.9772], ["Ba", 0.5056, 0.3785, 0.4958], ["Ba", 0.7126, 0.5938, 0.7406], ["Ba", 0.9741, 0.5286, 0.6848], ["O", 0.2579, 0.9771, 0.577], ["O", 0.1398, 0.63, 0.7507], ["Ba", 0.642, 0.7523, 0.2286], ["O", 0.3022, 0.1938, 0.8395], ["O", 0.6234, 0.8205, 0.9521], ["O", 0.4637, 0.4112, 0.2992], ["O", 0.4654, 0.3451, 0.0228], ["O", 0.6656, 0.9473, 0.2926], ["Ba", 0.3641, 0.271, 0.1945], ["Ba", 0.8783, 0.4919, 0.973], ["Ta", 0.8876, 0.6342, 0.2128], ["O", 0.4122, 0.3806, 0.8165], ["O", 0.543, 0.5511, 0.8696], ["O", 0.1395, 0.3436, 0.6821], ["O", 0.5007, 0.614, 0.1509], ["O", 0.6522, 0.7557, 0.4684], ["Ba", 0.4358, 0.7594, 0.4442], ["Ta", 0.6628, 0.5949, 0.4637], ["Ba", 0.0334, 0.8256, 0.7489], ["Ta", 0.1563, 0.6268, 0.8959], ["O", 0.0112, 0.0705, 0.8333], ["O", 0.5875, 0.2933, 0.8264], ["O", 0.0433, 0.0009, 0.2628], ["O", 0.8919, 0.656, 0.8259], ["O", 0.3083, 0.4603, 0.5558], ["O", 0.8283, 0.4327, 0.7728], ["O", 0.2899, 0.9116, 0.1119], ["O", 0.7937, 0.5943, 0.5497], ["O", 0.4661, 0.9318, 0.6088], ["Ba", 0.0976, 0.1882, 0.2855], ["Ba", 0.3716, 0.105, 0.4901], ["Ba", 0.2509, 0.3704, 0.9559], ["Ta", 0.3342, 0.8837, 0.6769], ["O", 0.5458, 0.1274, 0.3865], ["O", 0.5666, 0.5655, 0.5798], ["O", 0.2224, 0.9332, 0.7714], ["O", 0.314, 0.7505, 0.6157], ["O", 0.7657, 0.6151, 0.3307], ["O", 0.216, 0.25, 0.4741], ["Ba", 0.8839, 0.4391, 0.4067], ["Ba", 0.8514, 0.007, 0.2197], ["O", 0.4399, 0.222, 0.6432], ["Ba", 0.8689, 0.7673, 0.4439], ["Ta", 0.5727, 0.0589, 0.2599], ["Ta", 0.548, 0.4104, 0.9185], ["Ta", 0.1887, 0.3741, 0.549], ["O", 0.6772, 0.1402, 0.1956], ["O", 0.1751, 0.3009, 0.1402], ["O", 0.2976, 0.5919, 0.909], ["O", 0.903, 0.2193, 0.3866]]}, "structure_after_r2scan": {"lattice_angstrom": [[12.745, 0.39, 0.105], [0.39, 12.297, -0.227], [0.105, -0.227, 12.565]], "sites_fractional": [["Ba", 0.8225, 0.769, 0.9776], ["Ba", 0.5982, 0.9039, 0.7862], ["Ba", 0.631, 0.999, 0.5095], ["Ta", 0.8844, 0.0514, 0.9263], ["Ba", 0.1594, 0.6551, 0.4691], ["O", 0.2784, 0.0936, 0.2862], ["O", 0.4605, 0.9302, 0.3074], ["Ba", 0.0889, 0.8353, 0.131], ["O", 0.8563, 0.7937, 0.2287], ["O", 0.2499, 0.8639, 0.3328], ["O", 0.7733, 0.6139, 0.1119], ["O", 0.998, 0.6307, 0.3277], ["O", 0.3076, 0.4894, 0.2065], ["Ba", 0.1271, 0.1225, 0.7076], ["O", 0.7533, 0.0015, 0.8979], ["O", 0.8537, 0.1966, 0.9674], ["O", 0.4777, 0.0683, 0.1367], ["O", 0.6558, 0.3897, 0.0005], ["Ta", 0.4221, 0.5488, 0.2759], ["O", 0.7008, 0.4431, 0.4272], ["Ta", 0.4624, 0.2022, 0.7647], ["O", 0.0883, 0.4612, 0.5111], ["Ba", 0.3858, 0.552, 0.695], ["O", 0.5596, 0.6067, 0.3589], ["Ba", 0.6815, 0.4514, 0.2171], ["O", 0.0799, 0.5003, 0.9274], ["Ba", 0.0957, 0.9684, 0.447], ["Ba", 0.1195, 0.4887, 0.1494], ["O", 0.5064, 0.0886, 0.8569], ["O", 0.9899, 0.653, 0.1007], ["O", 0.345, 0.6175, 0.3901], ["O", 0.948, 0.1802, 0.5955], ["O", 0.0382, 0.809, 0.542], ["Ta", 0.8588, 0.1555, 0.4851], ["O", 0.9145, 0.4661, 0.2025], ["Ba", 0.6307, 0.1607, 0.0044], ["Ba", 0.7969, 0.25, 0.7472], ["Ta", 0.3254, 0.9505, 0.2481], ["O", 0.7266, 0.1987, 0.5406], ["O", 0.9376, 0.9602, 0.0298], ["Ba", 0.3319, 0.0155, 0.942], ["O", 0.4098, 0.8581, 0.8174], ["O", 0.1231, 0.7546, 0.9347], ["O", 0.8522, 0.0066, 0.4549], ["Ba", 0.4507, 0.7039, 0.9745], ["Ba", 0.5493, 0.3423, 0.4874], ["Ba", 0.7002, 0.6071, 0.7587], ["Ba", 0.9626, 0.5308, 0.6958], ["O", 0.2443, 0.9807, 0.587], ["O", 0.1417, 0.6225, 0.7323], ["Ba", 0.6398, 0.7514, 0.2387], ["O", 0.3199, 0.1709, 0.7813], ["O", 0.6312, 0.761, 0.9083], ["O", 0.4911, 0.4081, 0.2923], ["O", 0.4445, 0.3341, 0.9988], ["O", 0.6637, 0.9564, 0.3022], ["Ba", 0.3691, 0.2801, 0.1835], ["Ba", 0.868, 0.4407, 0.9912], ["Ta", 0.8918, 0.6356, 0.2125], ["O", 0.4268, 0.3579, 0.7862], ["O", 0.5298, 0.5355, 0.859], ["O", 0.1421, 0.3435, 0.7078], ["O", 0.4764, 0.6326, 0.167], ["O", 0.6553, 0.763, 0.4815], ["Ba", 0.4452, 0.7725, 0.461], ["Ta", 0.6723, 0.5966, 0.4732], ["Ba", 0.0377, 0.8312, 0.7447], ["Ta", 0.1545, 0.6165, 0.8785], ["O", 0.9627, 0.0436, 0.8013], ["O", 0.6036, 0.2707, 0.8206], ["O", 0.0451, 0.0047, 0.2534], ["O", 0.8875, 0.7006, 0.7984], ["O", 0.3208, 0.3959, 0.5581], ["O", 0.8234, 0.4354, 0.7938], ["O", 0.2994, 0.9012, 0.1095], ["O", 0.8012, 0.5956, 0.5552], ["O", 0.4534, 0.9331, 0.6161], ["Ba", 0.092, 0.1914, 0.2491], ["Ba", 0.3547, 0.1099, 0.4973], ["Ba", 0.2466, 0.3481, 0.9047], ["Ta", 0.326, 0.8902, 0.6895], ["O", 0.5214, 0.1464, 0.3789], ["O", 0.5741, 0.5692, 0.5845], ["O", 0.2159, 0.9468, 0.7891], ["O", 0.311, 0.7524, 0.6289], ["O", 0.7766, 0.617, 0.3338], ["O", 0.1738, 0.2209, 0.501], ["Ba", 0.9059, 0.4483, 0.4057], ["Ba", 0.8492, 0.0114, 0.2299], ["O", 0.504, 0.1708, 0.6255], ["Ba", 0.8659, 0.7761, 0.4519], ["Ta", 0.5667, 0.0658, 0.2569], ["Ta", 0.5417, 0.3936, 0.9078], ["Ta", 0.1829, 0.3575, 0.5676], ["O", 0.6698, 0.1491, 0.2013], ["O", 0.1878, 0.2883, 0.0966], ["O", 0.2941, 0.5712, 0.8978], ["O", 0.9025, 0.2218, 0.363]]}, "run_times": ["r²SCAN and HSE06 on the channel's crystal in our DFT code (8 atoms): 120 s on 16 vCPUs (Intel Xeon).", "melt and quench of the insulator on the channel with PET-MAD, 10 runs (202 atoms): 482 to 1,589 s each on 16 vCPUs (AMD EPYC, Intel Xeon).", "r²SCAN relaxation of the stack in our DFT code, 10 runs (202 atoms): 162 to 813 s each on 16 vCPUs (AMD EPYC, Intel Xeon).", "melt, quench and vibrations of the glass with PET-MAD, on its energy's gradient, 6 runs (98 atoms): 1,800 to 1,839 s each on 4 vCPUs (Intel Xeon).", "r²SCAN relaxation of the glass in our DFT code, 6 runs (98 atoms): 556 to 1,153 s each on 16 vCPUs (AMD EPYC, Intel Xeon).", "levels of the glass in our DFT code, once with HSE06 and twice with dielectric-dependent PBE0, 6 runs (98 atoms): 364 to 1,036 s each on 16 vCPUs (AMD EPYC, Intel Xeon)."]}